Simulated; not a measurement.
{"series": "Single H atoms in oxygen vacancies in amorphous In–Sn–Zn oxide (In:Sn:Zn = 4:1:1)", "what_changes": "the site, named by the metals about the O that was taken out", "about": "These values are gathered from the members' own records, and the series may have further members that aren't given here. A pair of members is compared in the methods that have both. The methods disagree on it if two put it in opposite orders, each by more than any stated margin, and it's otherwise too close to tell if one is within that margin. Signs are counted likewise. A percentage is null where the mean size is within the margin. Agreement between methods doesn't show that they're right.", "quantities": [{"quantity": "the level (+1/−1) from the conduction edge, in eV", "methods_and_checks": ["Plane-wave PAW DFT, in periodic amorphous cells of 52 to 72 metal atoms that a learned potential quenched and r²SCAN relaxed. r²SCAN found the structures, and the hybrids are single points there. DD-PBE0 has 1/ε∞ of exact exchange, and HISS is a double range-separated hybrid. \"HSE06, relaxed\" is no single point, but has each structure converged again in HSE06. At each charge DFT relaxed starting structures about the site, and for a full shell that stayed there a learned potential proposed more. The lowest form at the site was taken, which needn't be the lowest in the cell. Where hops were searched, it then settled, step by step, into any lower minimum that it reaches with its electrons kept, either over less than 0.2 eV or, if that minimum is no hop away, by a way no higher than its lowest hop. Values are for the settled form unless they say otherwise. Only forms with the H on metal were searched, and a hydroxyl beside trapped electrons may lie lower, as one did by 1.1 eV in r²SCAN in a cell of amorphous SnO₂. Further electrons count as the defect's if a metal within 4.2 Å of the H has a good share of them, so their trap may be a new bond beside it. Some starts at −1 moved metals, an O or the H by 1 to 3 Å to make room for one, and how fast such a form arises is unknown. The learned potential followed up only the first round of those starts, and only where that gave a new or lower form. A formation energy has the Fermi level at the conduction edge, counts O from ½O₂ and H from ½H₂ at rest, and has Kumagai and Oba's correction for a charge's images. A level (q/q′) is the Fermi level at which those charges tie. Levels are counted from the same method's conduction edge in the perfect cell, with its atoms at rest, so a negative one is in the gap and a positive one in the band. A site that has no such form, as one that traps nothing, has no value. A random sample of defects was repeated, across some tens of amorphous oxides of In or Sn with various other cations. From each method's conduction edge, 136 levels lay on average 0.53 eV higher in r²SCAN than in the RPA with G₀W₀'s edge, and 0.38 higher in HSE06 (20 and 14% of G₀W₀'s gap). DD-PBE0's and HISS's differed from the RPA's by 2 and 4% of it (root mean squares), though their gaps are 19 and 23% wider. None of those was a one-electron level, or that of a hydroxyl's own search. Shallow forms may ionise in a larger cell. Nothing that this method gives for defects in this film has been checked against measurements. Against six measured amorphous oxides with Sn or Mg, HSE06's gaps were on average 31% too narrow, and HISS's and DD-PBE0's 12 and 15% off (root mean squares). What follows is of the same method in oxides of In, Ga and Zn alone. We found no measured thermodynamic level or formation energy of this defect in an amorphous film, so those and their trends with composition are unchecked. In crystalline ZnO, r²SCAN makes H on an O site a shallow donor, as is observed. Five of hydrogen's harmonic wavenumbers in crystalline ZnO and In₂O₃ were 5.3% from measured ones in r²SCAN (root mean square, with the stretches' anharmonicity taken out), which just misses our bar of 5%. This defect's two were 8% low and 5% high. HSE06's gap of amorphous InGaZnO₄ is 21% under measured ones, and DD-PBE0's and HISS's are 8 to 9% over."], "members": [{"member": "cell 1, site 129 (In3Sn)", "note": "Its trapped form is shallow in r²SCAN.", "r²SCAN": 1.09, "HSE06": 1.02, "DD-PBE0": 0.73, "HISS": 0.83, "HSE06, relaxed": 0.97}, {"member": "cell 1, site 82 (In2Sn)", "note": "Its trapped form is shallow in r²SCAN.", "r²SCAN": 0.87, "HSE06": 0.67, "DD-PBE0": 0.38, "HISS": 0.32, "HSE06, relaxed": 0.65}, {"member": "cell 2, site 126 (In3)", "note": "Its trapped form is shallow in r²SCAN.", "r²SCAN": 1.07, "HSE06": 0.96, "DD-PBE0": 0.67, "HISS": 0.72, "HSE06, relaxed": 0.92}, {"member": "cell 2, site 140 (In2SnZn)", "note": "Its trapped form is shallow in r²SCAN.", "r²SCAN": 1.14, "HSE06": 1.03, "DD-PBE0": 0.74, "HISS": 0.79, "HSE06, relaxed": 0.93}, {"member": "cell 3, site 130 (In3Zn)", "r²SCAN": 1.04, "HSE06": 0.99, "DD-PBE0": 0.69, "HISS": 0.73, "HSE06, relaxed": 0.92}, {"member": "cell 3, site 74 (In2Sn)", "note": "Its trapped form is shallow in r²SCAN.", "r²SCAN": 1.05, "HSE06": 0.94, "DD-PBE0": 0.64, "HISS": 0.62, "HSE06, relaxed": 0.88}, {"member": "cell 4, site 105 (In2Zn2)", "r²SCAN": 1.69, "HSE06": 1.64, "DD-PBE0": 1.35, "HISS": 1.47}, {"member": "cell 4, site 140 (In3Sn)", "note": "Its trapped form is shallow in r²SCAN.", "r²SCAN": 1.04, "HSE06": 0.98, "DD-PBE0": 0.7, "HISS": 0.75, "HSE06, relaxed": 0.86}, {"member": "cell 5, site 115 (InSn2)", "note": "Its trapped form is shallow in r²SCAN.", "r²SCAN": 1.68, "HSE06": 1.44, "DD-PBE0": 1.15, "HISS": 1.1}, {"member": "cell 5, site 71 (InZn2)", "note": "Its trapped form is shallow in r²SCAN.", "r²SCAN": 1.97, "HSE06": 1.78, "DD-PBE0": 1.49, "HISS": 1.46, "HSE06, relaxed": 1.76}, {"member": "cell 6, site 130 (Sn2Zn2)", "note": "Its trapped form is shallow in r²SCAN.", "r²SCAN": 1.85, "HSE06": 1.74, "DD-PBE0": 1.44, "HISS": 1.47, "HSE06, relaxed": 1.7}, {"member": "cell 6, site 71 (In3Sn)", "note": "Its trapped form is shallow in r²SCAN.", "r²SCAN": 1.04, "HSE06": 0.91, "DD-PBE0": 0.62, "HISS": 0.58, "HSE06, relaxed": 0.88}], "agreement": {"margin": 0.05, "all methods": {"on_each_member's_sign": {"agree": 12, "disagree": 0}, "on_each_pair's_order": {"agree": 41, "disagree": 0, "too_close_to_tell": 25}}, "HSE06 against r²SCAN": {"on_each_member's_sign": {"agree": 12, "disagree": 0}, "on_each_pair's_order": {"agree": 46, "disagree": 0, "too_close_to_tell": 20}, "mean_difference": -0.119, "mean_absolute_difference_as_percent_of_the_mean_size": 9.2, "mean_absolute_difference_in_changes_between_members_as_percent_of_their_mean_size": 17.0}, "DD-PBE0 against r²SCAN": {"on_each_member's_sign": {"agree": 12, "disagree": 0}, "on_each_pair's_order": {"agree": 46, "disagree": 0, "too_close_to_tell": 20}, "mean_difference": -0.411, "mean_absolute_difference_as_percent_of_the_mean_size": 31.7, "mean_absolute_difference_in_changes_between_members_as_percent_of_their_mean_size": 17.1}, "HISS against r²SCAN": {"on_each_member's_sign": {"agree": 12, "disagree": 0}, "on_each_pair's_order": {"agree": 45, "disagree": 0, "too_close_to_tell": 21}, "mean_difference": -0.391, "mean_absolute_difference_as_percent_of_the_mean_size": 30.2, "mean_absolute_difference_in_changes_between_members_as_percent_of_their_mean_size": 33.3}, "HSE06, relaxed against r²SCAN": {"on_each_member's_sign": {"agree": 10, "disagree": 0}, "on_each_pair's_order": {"agree": 25, "disagree": 0, "too_close_to_tell": 20}, "mean_difference": -0.169, "mean_absolute_difference_as_percent_of_the_mean_size": 13.9, "mean_absolute_difference_in_changes_between_members_as_percent_of_their_mean_size": 11.9}}}, {"quantity": "the level (+1/−1) from the conduction edge once each charge has made the most downhill of its lowest few hops, if any, in eV", "methods_and_checks": ["Plane-wave PAW DFT, in periodic amorphous cells of 52 to 72 metal atoms that a learned potential quenched and r²SCAN relaxed. r²SCAN found the structures, and the hybrids are single points there. DD-PBE0 has 1/ε∞ of exact exchange, and HISS is a double range-separated hybrid. \"HSE06, relaxed\" is no single point, but has each structure converged again in HSE06. At each charge DFT relaxed starting structures about the site, and for a full shell that stayed there a learned potential proposed more. The lowest form at the site was taken, which needn't be the lowest in the cell. Where hops were searched, it then settled, step by step, into any lower minimum that it reaches with its electrons kept, either over less than 0.2 eV or, if that minimum is no hop away, by a way no higher than its lowest hop. Values are for the settled form unless they say otherwise. Only forms with the H on metal were searched, and a hydroxyl beside trapped electrons may lie lower, as one did by 1.1 eV in r²SCAN in a cell of amorphous SnO₂. Further electrons count as the defect's if a metal within 4.2 Å of the H has a good share of them, so their trap may be a new bond beside it. Some starts at −1 moved metals, an O or the H by 1 to 3 Å to make room for one, and how fast such a form arises is unknown. The learned potential followed up only the first round of those starts, and only where that gave a new or lower form. A formation energy has the Fermi level at the conduction edge, counts O from ½O₂ and H from ½H₂ at rest, and has Kumagai and Oba's correction for a charge's images. A level (q/q′) is the Fermi level at which those charges tie. Levels are counted from the same method's conduction edge in the perfect cell, with its atoms at rest, so a negative one is in the gap and a positive one in the band. A site that has no such form, as one that traps nothing, has no value. A random sample of defects was repeated, across some tens of amorphous oxides of In or Sn with various other cations. From each method's conduction edge, 136 levels lay on average 0.53 eV higher in r²SCAN than in the RPA with G₀W₀'s edge, and 0.38 higher in HSE06 (20 and 14% of G₀W₀'s gap). DD-PBE0's and HISS's differed from the RPA's by 2 and 4% of it (root mean squares), though their gaps are 19 and 23% wider. None of those was a one-electron level, or that of a hydroxyl's own search. Shallow forms may ionise in a larger cell. Nothing that this method gives for defects in this film has been checked against measurements. Against six measured amorphous oxides with Sn or Mg, HSE06's gaps were on average 31% too narrow, and HISS's and DD-PBE0's 12 and 15% off (root mean squares). What follows is of the same method in oxides of In, Ga and Zn alone. We found no measured thermodynamic level or formation energy of this defect in an amorphous film, so those and their trends with composition are unchecked. In crystalline ZnO, r²SCAN makes H on an O site a shallow donor, as is observed. Five of hydrogen's harmonic wavenumbers in crystalline ZnO and In₂O₃ were 5.3% from measured ones in r²SCAN (root mean square, with the stretches' anharmonicity taken out), which just misses our bar of 5%. This defect's two were 8% low and 5% high. HSE06's gap of amorphous InGaZnO₄ is 21% under measured ones, and DD-PBE0's and HISS's are 8 to 9% over."], "members": [{"member": "cell 1, site 129 (In3Sn)", "note": "Its trapped form is shallow in r²SCAN.", "r²SCAN": 1.24, "HSE06": 1.23, "DD-PBE0": 0.93, "HISS": 0.96}, {"member": "cell 1, site 82 (In2Sn)", "note": "Its trapped form is shallow in r²SCAN.", "r²SCAN": 1.26, "HSE06": 1.15, "DD-PBE0": 0.85, "HISS": 0.73, "HSE06, relaxed": 1.12}, {"member": "cell 2, site 126 (In3)", "note": "Its trapped form is shallow in r²SCAN.", "r²SCAN": 1.39, "HSE06": 1.34, "DD-PBE0": 1.04, "HISS": 1.04}, {"member": "cell 2, site 140 (In2SnZn)", "note": "Its trapped form is shallow in r²SCAN.", "r²SCAN": 1.46, "HSE06": 1.37, "DD-PBE0": 1.08, "HISS": 1.0, "HSE06, relaxed": 1.29}, {"member": "cell 3, site 130 (In3Zn)", "r²SCAN": 1.04, "HSE06": 0.99, "DD-PBE0": 0.69, "HISS": 0.73, "HSE06, relaxed": 0.92}, {"member": "cell 3, site 74 (In2Sn)", "note": "Its trapped form is shallow in r²SCAN.", "r²SCAN": 1.58, "HSE06": 1.4, "DD-PBE0": 1.1, "HISS": 0.89, "HSE06, relaxed": 1.33}, {"member": "cell 4, site 105 (In2Zn2)", "r²SCAN": 1.69, "HSE06": 1.64, "DD-PBE0": 1.35, "HISS": 1.47}, {"member": "cell 4, site 140 (In3Sn)", "note": "Its trapped form is shallow in r²SCAN.", "r²SCAN": 1.25, "HSE06": 1.25, "DD-PBE0": 0.96, "HISS": 0.99, "HSE06, relaxed": 1.14}, {"member": "cell 5, site 115 (InSn2)", "note": "Its trapped form is shallow in r²SCAN.", "r²SCAN": 1.94, "HSE06": 1.79, "DD-PBE0": 1.5, "HISS": 1.43, "HSE06, relaxed": 1.75}, {"member": "cell 5, site 71 (InZn2)", "note": "Its trapped form is shallow in r²SCAN.", "r²SCAN": 1.97, "HSE06": 1.78, "DD-PBE0": 1.49, "HISS": 1.46, "HSE06, relaxed": 1.76}, {"member": "cell 6, site 130 (Sn2Zn2)", "note": "Its trapped form is shallow in r²SCAN.", "r²SCAN": 1.91, "HSE06": 1.82, "DD-PBE0": 1.51, "HISS": 1.42, "HSE06, relaxed": 1.78}, {"member": "cell 6, site 71 (In3Sn)", "note": "Its trapped form is shallow in r²SCAN.", "r²SCAN": 1.04, "HSE06": 0.91, "DD-PBE0": 0.62, "HISS": 0.58, "HSE06, relaxed": 0.88}], "agreement": {"margin": 0.05, "all methods": {"on_each_member's_sign": {"agree": 12, "disagree": 0}, "on_each_pair's_order": {"agree": 47, "disagree": 4, "too_close_to_tell": 15}}, "HSE06 against r²SCAN": {"on_each_member's_sign": {"agree": 12, "disagree": 0}, "on_each_pair's_order": {"agree": 57, "disagree": 0, "too_close_to_tell": 9}, "mean_difference": -0.0917, "mean_absolute_difference_as_percent_of_the_mean_size": 6.2, "mean_absolute_difference_in_changes_between_members_as_percent_of_their_mean_size": 18.7}, "DD-PBE0 against r²SCAN": {"on_each_member's_sign": {"agree": 12, "disagree": 0}, "on_each_pair's_order": {"agree": 57, "disagree": 0, "too_close_to_tell": 9}, "mean_difference": -0.387, "mean_absolute_difference_as_percent_of_the_mean_size": 26.2, "mean_absolute_difference_in_changes_between_members_as_percent_of_their_mean_size": 18.6}, "HISS against r²SCAN": {"on_each_member's_sign": {"agree": 12, "disagree": 0}, "on_each_pair's_order": {"agree": 47, "disagree": 4, "too_close_to_tell": 15}, "mean_difference": -0.423, "mean_absolute_difference_as_percent_of_the_mean_size": 28.5, "mean_absolute_difference_in_changes_between_members_as_percent_of_their_mean_size": 40.5}, "HSE06, relaxed against r²SCAN": {"on_each_member's_sign": {"agree": 9, "disagree": 0}, "on_each_pair's_order": {"agree": 30, "disagree": 0, "too_close_to_tell": 6}, "mean_difference": -0.164, "mean_absolute_difference_as_percent_of_the_mean_size": 11.0, "mean_absolute_difference_in_changes_between_members_as_percent_of_their_mean_size": 12.2}}}, {"quantity": "the formation energy at charge +1, in eV", "methods_and_checks": ["Plane-wave PAW DFT, in periodic amorphous cells of 52 to 72 metal atoms that a learned potential quenched and r²SCAN relaxed. r²SCAN found the structures, and the hybrids are single points there. DD-PBE0 has 1/ε∞ of exact exchange, and HISS is a double range-separated hybrid. \"HSE06, relaxed\" is no single point, but has each structure converged again in HSE06. At each charge DFT relaxed starting structures about the site, and for a full shell that stayed there a learned potential proposed more. The lowest form at the site was taken, which needn't be the lowest in the cell. Where hops were searched, it then settled, step by step, into any lower minimum that it reaches with its electrons kept, either over less than 0.2 eV or, if that minimum is no hop away, by a way no higher than its lowest hop. Values are for the settled form unless they say otherwise. Only forms with the H on metal were searched, and a hydroxyl beside trapped electrons may lie lower, as one did by 1.1 eV in r²SCAN in a cell of amorphous SnO₂. Further electrons count as the defect's if a metal within 4.2 Å of the H has a good share of them, so their trap may be a new bond beside it. Some starts at −1 moved metals, an O or the H by 1 to 3 Å to make room for one, and how fast such a form arises is unknown. The learned potential followed up only the first round of those starts, and only where that gave a new or lower form. A formation energy has the Fermi level at the conduction edge, counts O from ½O₂ and H from ½H₂ at rest, and has Kumagai and Oba's correction for a charge's images. A level (q/q′) is the Fermi level at which those charges tie. Levels are counted from the same method's conduction edge in the perfect cell, with its atoms at rest, so a negative one is in the gap and a positive one in the band. A site that has no such form, as one that traps nothing, has no value. A random sample of defects was repeated, across some tens of amorphous oxides of In or Sn with various other cations. From each method's conduction edge, 136 levels lay on average 0.53 eV higher in r²SCAN than in the RPA with G₀W₀'s edge, and 0.38 higher in HSE06 (20 and 14% of G₀W₀'s gap). DD-PBE0's and HISS's differed from the RPA's by 2 and 4% of it (root mean squares), though their gaps are 19 and 23% wider. None of those was a one-electron level, or that of a hydroxyl's own search. Shallow forms may ionise in a larger cell. Nothing that this method gives for defects in this film has been checked against measurements. Against six measured amorphous oxides with Sn or Mg, HSE06's gaps were on average 31% too narrow, and HISS's and DD-PBE0's 12 and 15% off (root mean squares). What follows is of the same method in oxides of In, Ga and Zn alone. We found no measured thermodynamic level or formation energy of this defect in an amorphous film, so those and their trends with composition are unchecked. In crystalline ZnO, r²SCAN makes H on an O site a shallow donor, as is observed. Five of hydrogen's harmonic wavenumbers in crystalline ZnO and In₂O₃ were 5.3% from measured ones in r²SCAN (root mean square, with the stretches' anharmonicity taken out), which just misses our bar of 5%. This defect's two were 8% low and 5% high. HSE06's gap of amorphous InGaZnO₄ is 21% under measured ones, and DD-PBE0's and HISS's are 8 to 9% over."], "members": [{"member": "cell 1, site 129 (In3Sn)", "r²SCAN": 2.71, "HSE06": 2.7, "DD-PBE0": 3.0, "HISS": 3.4, "HSE06, relaxed": 2.73}, {"member": "cell 1, site 82 (In2Sn)", "r²SCAN": 3.07, "HSE06": 3.14, "DD-PBE0": 3.44, "HISS": 3.93, "HSE06, relaxed": 3.16}, {"member": "cell 2, site 126 (In3)", "r²SCAN": 2.46, "HSE06": 2.35, "DD-PBE0": 2.66, "HISS": 2.87, "HSE06, relaxed": 2.36}, {"member": "cell 2, site 140 (In2SnZn)", "r²SCAN": 2.71, "HSE06": 2.63, "DD-PBE0": 2.93, "HISS": 3.17, "HSE06, relaxed": 2.67}, {"member": "cell 3, site 130 (In3Zn)", "r²SCAN": 2.55, "HSE06": 2.26, "DD-PBE0": 2.57, "HISS": 2.7, "HSE06, relaxed": 2.32}, {"member": "cell 3, site 74 (In2Sn)", "r²SCAN": 2.12, "HSE06": 1.98, "DD-PBE0": 2.29, "HISS": 2.54, "HSE06, relaxed": 2.01}, {"member": "cell 4, site 105 (In2Zn2)", "r²SCAN": 1.81, "HSE06": 1.72, "DD-PBE0": 2.02, "HISS": 2.27}, {"member": "cell 4, site 140 (In3Sn)", "r²SCAN": 2.3, "HSE06": 2.19, "DD-PBE0": 2.5, "HISS": 2.81, "HSE06, relaxed": 2.25}, {"member": "cell 5, site 115 (InSn2)", "r²SCAN": 2.18, "HSE06": 2.44, "DD-PBE0": 2.74, "HISS": 3.3}, {"member": "cell 5, site 71 (InZn2)", "r²SCAN": 1.96, "HSE06": 2.0, "DD-PBE0": 2.3, "HISS": 2.67, "HSE06, relaxed": 2.0}, {"member": "cell 6, site 130 (Sn2Zn2)", "r²SCAN": 2.46, "HSE06": 2.35, "DD-PBE0": 2.66, "HISS": 2.9, "HSE06, relaxed": 2.37}, {"member": "cell 6, site 71 (In3Sn)", "r²SCAN": 3.29, "HSE06": 3.19, "DD-PBE0": 3.5, "HISS": 3.85, "HSE06, relaxed": 3.21}], "agreement": {"margin": 0.05, "all methods": {"on_each_member's_sign": {"agree": 12, "disagree": 0}, "on_each_pair's_order": {"agree": 53, "disagree": 10, "too_close_to_tell": 3}}, "HSE06 against r²SCAN": {"on_each_member's_sign": {"agree": 12, "disagree": 0}, "on_each_pair's_order": {"agree": 56, "disagree": 6, "too_close_to_tell": 4}, "mean_difference": -0.0558, "mean_absolute_difference_as_percent_of_the_mean_size": 4.8, "mean_absolute_difference_in_changes_between_members_as_percent_of_their_mean_size": 28.4}, "DD-PBE0 against r²SCAN": {"on_each_member's_sign": {"agree": 12, "disagree": 0}, "on_each_pair's_order": {"agree": 57, "disagree": 6, "too_close_to_tell": 3}, "mean_difference": 0.249, "mean_absolute_difference_as_percent_of_the_mean_size": 10.1, "mean_absolute_difference_in_changes_between_members_as_percent_of_their_mean_size": 27.3}, "HISS against r²SCAN": {"on_each_member's_sign": {"agree": 12, "disagree": 0}, "on_each_pair's_order": {"agree": 53, "disagree": 10, "too_close_to_tell": 3}, "mean_difference": 0.566, "mean_absolute_difference_as_percent_of_the_mean_size": 22.9, "mean_absolute_difference_in_changes_between_members_as_percent_of_their_mean_size": 54.3}, "HSE06, relaxed against r²SCAN": {"on_each_member's_sign": {"agree": 10, "disagree": 0}, "on_each_pair's_order": {"agree": 39, "disagree": 0, "too_close_to_tell": 6}, "mean_difference": -0.055, "mean_absolute_difference_as_percent_of_the_mean_size": 3.3, "mean_absolute_difference_in_changes_between_members_as_percent_of_their_mean_size": 21.9}}}, {"quantity": "the formation energy at charge −1, in eV", "methods_and_checks": ["Plane-wave PAW DFT, in periodic amorphous cells of 52 to 72 metal atoms that a learned potential quenched and r²SCAN relaxed. r²SCAN found the structures, and the hybrids are single points there. DD-PBE0 has 1/ε∞ of exact exchange, and HISS is a double range-separated hybrid. \"HSE06, relaxed\" is no single point, but has each structure converged again in HSE06. At each charge DFT relaxed starting structures about the site, and for a full shell that stayed there a learned potential proposed more. The lowest form at the site was taken, which needn't be the lowest in the cell. Where hops were searched, it then settled, step by step, into any lower minimum that it reaches with its electrons kept, either over less than 0.2 eV or, if that minimum is no hop away, by a way no higher than its lowest hop. Values are for the settled form unless they say otherwise. Only forms with the H on metal were searched, and a hydroxyl beside trapped electrons may lie lower, as one did by 1.1 eV in r²SCAN in a cell of amorphous SnO₂. Further electrons count as the defect's if a metal within 4.2 Å of the H has a good share of them, so their trap may be a new bond beside it. Some starts at −1 moved metals, an O or the H by 1 to 3 Å to make room for one, and how fast such a form arises is unknown. The learned potential followed up only the first round of those starts, and only where that gave a new or lower form. A formation energy has the Fermi level at the conduction edge, counts O from ½O₂ and H from ½H₂ at rest, and has Kumagai and Oba's correction for a charge's images. A level (q/q′) is the Fermi level at which those charges tie. Levels are counted from the same method's conduction edge in the perfect cell, with its atoms at rest, so a negative one is in the gap and a positive one in the band. A site that has no such form, as one that traps nothing, has no value. A random sample of defects was repeated, across some tens of amorphous oxides of In or Sn with various other cations. From each method's conduction edge, 136 levels lay on average 0.53 eV higher in r²SCAN than in the RPA with G₀W₀'s edge, and 0.38 higher in HSE06 (20 and 14% of G₀W₀'s gap). DD-PBE0's and HISS's differed from the RPA's by 2 and 4% of it (root mean squares), though their gaps are 19 and 23% wider. None of those was a one-electron level, or that of a hydroxyl's own search. Shallow forms may ionise in a larger cell. Nothing that this method gives for defects in this film has been checked against measurements. Against six measured amorphous oxides with Sn or Mg, HSE06's gaps were on average 31% too narrow, and HISS's and DD-PBE0's 12 and 15% off (root mean squares). What follows is of the same method in oxides of In, Ga and Zn alone. We found no measured thermodynamic level or formation energy of this defect in an amorphous film, so those and their trends with composition are unchecked. In crystalline ZnO, r²SCAN makes H on an O site a shallow donor, as is observed. Five of hydrogen's harmonic wavenumbers in crystalline ZnO and In₂O₃ were 5.3% from measured ones in r²SCAN (root mean square, with the stretches' anharmonicity taken out), which just misses our bar of 5%. This defect's two were 8% low and 5% high. HSE06's gap of amorphous InGaZnO₄ is 21% under measured ones, and DD-PBE0's and HISS's are 8 to 9% over."], "members": [{"member": "cell 1, site 129 (In3Sn)", "note": "Its trapped form is shallow in r²SCAN.", "r²SCAN": 4.89, "HSE06": 4.74, "DD-PBE0": 4.46, "HISS": 5.05, "HSE06, relaxed": 4.67}, {"member": "cell 1, site 82 (In2Sn)", "note": "Its trapped form is shallow in r²SCAN.", "r²SCAN": 4.81, "HSE06": 4.48, "DD-PBE0": 4.2, "HISS": 4.56, "HSE06, relaxed": 4.46}, {"member": "cell 2, site 126 (In3)", "note": "Its trapped form is shallow in r²SCAN.", "r²SCAN": 4.61, "HSE06": 4.28, "DD-PBE0": 3.99, "HISS": 4.31, "HSE06, relaxed": 4.21}, {"member": "cell 2, site 140 (In2SnZn)", "note": "Its trapped form is shallow in r²SCAN.", "r²SCAN": 4.99, "HSE06": 4.68, "DD-PBE0": 4.42, "HISS": 4.74, "HSE06, relaxed": 4.54}, {"member": "cell 3, site 130 (In3Zn)", "r²SCAN": 4.63, "HSE06": 4.25, "DD-PBE0": 3.95, "HISS": 4.17, "HSE06, relaxed": 4.16}, {"member": "cell 3, site 74 (In2Sn)", "note": "Its trapped form is shallow in r²SCAN.", "r²SCAN": 4.23, "HSE06": 3.86, "DD-PBE0": 3.56, "HISS": 3.78, "HSE06, relaxed": 3.76}, {"member": "cell 4, site 105 (In2Zn2)", "r²SCAN": 5.19, "HSE06": 5.0, "DD-PBE0": 4.72, "HISS": 5.21, "HSE06, relaxed": 4.95}, {"member": "cell 4, site 140 (In3Sn)", "note": "Its trapped form is shallow in r²SCAN.", "r²SCAN": 4.38, "HSE06": 4.15, "DD-PBE0": 3.89, "HISS": 4.31, "HSE06, relaxed": 3.97}, {"member": "cell 5, site 115 (InSn2)", "note": "Its trapped form is shallow in r²SCAN.", "r²SCAN": 5.53, "HSE06": 5.33, "DD-PBE0": 5.04, "HISS": 5.5, "HSE06, relaxed": 5.25}, {"member": "cell 5, site 71 (InZn2)", "note": "Its trapped form is shallow in r²SCAN.", "r²SCAN": 5.89, "HSE06": 5.56, "DD-PBE0": 5.27, "HISS": 5.58, "HSE06, relaxed": 5.52}, {"member": "cell 6, site 130 (Sn2Zn2)", "note": "Its trapped form is shallow in r²SCAN.", "r²SCAN": 6.17, "HSE06": 5.82, "DD-PBE0": 5.53, "HISS": 5.83, "HSE06, relaxed": 5.77}, {"member": "cell 6, site 71 (In3Sn)", "note": "Its trapped form is shallow in r²SCAN.", "r²SCAN": 5.37, "HSE06": 5.02, "DD-PBE0": 4.73, "HISS": 5.02, "HSE06, relaxed": 4.98}], "agreement": {"margin": 0.05, "all methods": {"on_each_member's_sign": {"agree": 12, "disagree": 0}, "on_each_pair's_order": {"agree": 60, "disagree": 3, "too_close_to_tell": 3}}, "HSE06 against r²SCAN": {"on_each_member's_sign": {"agree": 12, "disagree": 0}, "on_each_pair's_order": {"agree": 63, "disagree": 1, "too_close_to_tell": 2}, "mean_difference": -0.293, "mean_absolute_difference_as_percent_of_the_mean_size": 5.8, "mean_absolute_difference_in_changes_between_members_as_percent_of_their_mean_size": 12.7}, "DD-PBE0 against r²SCAN": {"on_each_member's_sign": {"agree": 12, "disagree": 0}, "on_each_pair's_order": {"agree": 63, "disagree": 0, "too_close_to_tell": 3}, "mean_difference": -0.578, "mean_absolute_difference_as_percent_of_the_mean_size": 11.4, "mean_absolute_difference_in_changes_between_members_as_percent_of_their_mean_size": 14.1}, "HISS against r²SCAN": {"on_each_member's_sign": {"agree": 12, "disagree": 0}, "on_each_pair's_order": {"agree": 60, "disagree": 3, "too_close_to_tell": 3}, "mean_difference": -0.219, "mean_absolute_difference_as_percent_of_the_mean_size": 4.9, "mean_absolute_difference_in_changes_between_members_as_percent_of_their_mean_size": 32.1}, "HSE06, relaxed against r²SCAN": {"on_each_member's_sign": {"agree": 12, "disagree": 0}, "on_each_pair's_order": {"agree": 63, "disagree": 1, "too_close_to_tell": 2}, "mean_difference": -0.371, "mean_absolute_difference_as_percent_of_the_mean_size": 7.3, "mean_absolute_difference_in_changes_between_members_as_percent_of_their_mean_size": 13.8}}}, {"quantity": "the energy of filling the same site's vacancy from H₂, from charge 0 to +1, for each H and with electrons at the conduction edge, in eV", "methods_and_checks": ["Plane-wave PAW DFT, in periodic amorphous cells of 52 to 72 metal atoms that a learned potential quenched and r²SCAN relaxed. r²SCAN found the structures, and the hybrids are single points there. DD-PBE0 has 1/ε∞ of exact exchange, and HISS is a double range-separated hybrid. \"HSE06, relaxed\" is no single point, but has each structure converged again in HSE06. At each charge DFT relaxed starting structures about the site, and for a full shell that stayed there a learned potential proposed more. The lowest form at the site was taken, which needn't be the lowest in the cell. Where hops were searched, it then settled, step by step, into any lower minimum that it reaches with its electrons kept, either over less than 0.2 eV or, if that minimum is no hop away, by a way no higher than its lowest hop. Values are for the settled form unless they say otherwise. Only forms with the H on metal were searched, and a hydroxyl beside trapped electrons may lie lower, as one did by 1.1 eV in r²SCAN in a cell of amorphous SnO₂. Further electrons count as the defect's if a metal within 4.2 Å of the H has a good share of them, so their trap may be a new bond beside it. Some starts at −1 moved metals, an O or the H by 1 to 3 Å to make room for one, and how fast such a form arises is unknown. The learned potential followed up only the first round of those starts, and only where that gave a new or lower form. A formation energy has the Fermi level at the conduction edge, counts O from ½O₂ and H from ½H₂ at rest, and has Kumagai and Oba's correction for a charge's images. A level (q/q′) is the Fermi level at which those charges tie. Levels are counted from the same method's conduction edge in the perfect cell, with its atoms at rest, so a negative one is in the gap and a positive one in the band. A site that has no such form, as one that traps nothing, has no value. A random sample of defects was repeated, across some tens of amorphous oxides of In or Sn with various other cations. From each method's conduction edge, 136 levels lay on average 0.53 eV higher in r²SCAN than in the RPA with G₀W₀'s edge, and 0.38 higher in HSE06 (20 and 14% of G₀W₀'s gap). DD-PBE0's and HISS's differed from the RPA's by 2 and 4% of it (root mean squares), though their gaps are 19 and 23% wider. None of those was a one-electron level, or that of a hydroxyl's own search. Shallow forms may ionise in a larger cell. Nothing that this method gives for defects in this film has been checked against measurements. Against six measured amorphous oxides with Sn or Mg, HSE06's gaps were on average 31% too narrow, and HISS's and DD-PBE0's 12 and 15% off (root mean squares). What follows is of the same method in oxides of In, Ga and Zn alone. We found no measured thermodynamic level or formation energy of this defect in an amorphous film, so those and their trends with composition are unchecked. In crystalline ZnO, r²SCAN makes H on an O site a shallow donor, as is observed. Five of hydrogen's harmonic wavenumbers in crystalline ZnO and In₂O₃ were 5.3% from measured ones in r²SCAN (root mean square, with the stretches' anharmonicity taken out), which just misses our bar of 5%. This defect's two were 8% low and 5% high. HSE06's gap of amorphous InGaZnO₄ is 21% under measured ones, and DD-PBE0's and HISS's are 8 to 9% over."], "members": [{"member": "cell 1, site 129 (In3Sn)", "r²SCAN": -0.72, "HSE06": -0.56, "DD-PBE0": -0.27, "HISS": -0.41, "HSE06, relaxed": -0.51}, {"member": "cell 2, site 126 (In3)", "r²SCAN": -0.14, "HSE06": 0.05, "DD-PBE0": 0.35, "HISS": 0.26, "HSE06, relaxed": 0.1}, {"member": "cell 2, site 140 (In2SnZn)", "note": "The bare vacancy is shallow in r²SCAN.", "r²SCAN": -0.83, "HSE06": -0.68, "DD-PBE0": -0.4, "HISS": -0.57, "HSE06, relaxed": -0.63}, {"member": "cell 3, site 74 (In2Sn)", "note": "The bare vacancy is shallow in r²SCAN.", "r²SCAN": -0.72, "HSE06": -0.7, "DD-PBE0": -0.42, "HISS": -0.67, "HSE06, relaxed": -0.65}, {"member": "cell 4, site 105 (In2Zn2)", "note": "The bare vacancy is shallow in r²SCAN.", "r²SCAN": -0.72, "HSE06": -0.66, "DD-PBE0": -0.4, "HISS": -0.64}, {"member": "cell 5, site 115 (InSn2)", "note": "The bare vacancy is shallow in r²SCAN.", "r²SCAN": -1.66, "HSE06": -1.29, "DD-PBE0": -1.03, "HISS": -1.02}, {"member": "cell 5, site 71 (InZn2)", "note": "The bare vacancy is shallow in r²SCAN.", "r²SCAN": -0.92, "HSE06": -0.69, "DD-PBE0": -0.41, "HISS": -0.49, "HSE06, relaxed": -0.63}, {"member": "cell 6, site 130 (Sn2Zn2)", "note": "The bare vacancy is shallow in r²SCAN.", "r²SCAN": -0.8, "HSE06": -0.8, "DD-PBE0": -0.51, "HISS": -0.84, "HSE06, relaxed": -0.76}], "agreement": {"margin": 0.05, "all methods": {"on_each_member's_sign": {"agree": 7, "disagree": 1}, "on_each_pair's_order": {"agree": 18, "disagree": 6, "too_close_to_tell": 4}}, "HSE06 against r²SCAN": {"on_each_member's_sign": {"agree": 7, "disagree": 0, "too_close_to_tell": 1}, "on_each_pair's_order": {"agree": 18, "disagree": 1, "too_close_to_tell": 9}, "mean_difference": 0.147, "mean_absolute_difference_as_percent_of_the_mean_size": 18.1, "mean_absolute_difference_in_changes_between_members_as_percent_of_their_mean_size": 33.5}, "DD-PBE0 against r²SCAN": {"on_each_member's_sign": {"agree": 7, "disagree": 1}, "on_each_pair's_order": {"agree": 18, "disagree": 1, "too_close_to_tell": 9}, "mean_difference": 0.427, "mean_absolute_difference_as_percent_of_the_mean_size": 52.5, "mean_absolute_difference_in_changes_between_members_as_percent_of_their_mean_size": 32.9}, "HISS against r²SCAN": {"on_each_member's_sign": {"agree": 7, "disagree": 1}, "on_each_pair's_order": {"agree": 18, "disagree": 6, "too_close_to_tell": 4}, "mean_difference": 0.266, "mean_absolute_difference_as_percent_of_the_mean_size": 33.9, "mean_absolute_difference_in_changes_between_members_as_percent_of_their_mean_size": 63.7}, "HSE06, relaxed against r²SCAN": {"on_each_member's_sign": {"agree": 5, "disagree": 1}, "on_each_pair's_order": {"agree": 9, "disagree": 1, "too_close_to_tell": 5}, "mean_difference": 0.175, "mean_absolute_difference_as_percent_of_the_mean_size": 25.4, "mean_absolute_difference_in_changes_between_members_as_percent_of_their_mean_size": 41.1}}}, {"quantity": "the energy of filling the same site's vacancy from H₂, from charge +2 to +1, for each H and with electrons at the conduction edge, in eV", "methods_and_checks": ["Plane-wave PAW DFT, in periodic amorphous cells of 52 to 72 metal atoms that a learned potential quenched and r²SCAN relaxed. r²SCAN found the structures, and the hybrids are single points there. DD-PBE0 has 1/ε∞ of exact exchange, and HISS is a double range-separated hybrid. \"HSE06, relaxed\" is no single point, but has each structure converged again in HSE06. At each charge DFT relaxed starting structures about the site, and for a full shell that stayed there a learned potential proposed more. The lowest form at the site was taken, which needn't be the lowest in the cell. Where hops were searched, it then settled, step by step, into any lower minimum that it reaches with its electrons kept, either over less than 0.2 eV or, if that minimum is no hop away, by a way no higher than its lowest hop. Values are for the settled form unless they say otherwise. Only forms with the H on metal were searched, and a hydroxyl beside trapped electrons may lie lower, as one did by 1.1 eV in r²SCAN in a cell of amorphous SnO₂. Further electrons count as the defect's if a metal within 4.2 Å of the H has a good share of them, so their trap may be a new bond beside it. Some starts at −1 moved metals, an O or the H by 1 to 3 Å to make room for one, and how fast such a form arises is unknown. The learned potential followed up only the first round of those starts, and only where that gave a new or lower form. A formation energy has the Fermi level at the conduction edge, counts O from ½O₂ and H from ½H₂ at rest, and has Kumagai and Oba's correction for a charge's images. A level (q/q′) is the Fermi level at which those charges tie. Levels are counted from the same method's conduction edge in the perfect cell, with its atoms at rest, so a negative one is in the gap and a positive one in the band. A site that has no such form, as one that traps nothing, has no value. A random sample of defects was repeated, across some tens of amorphous oxides of In or Sn with various other cations. From each method's conduction edge, 136 levels lay on average 0.53 eV higher in r²SCAN than in the RPA with G₀W₀'s edge, and 0.38 higher in HSE06 (20 and 14% of G₀W₀'s gap). DD-PBE0's and HISS's differed from the RPA's by 2 and 4% of it (root mean squares), though their gaps are 19 and 23% wider. None of those was a one-electron level, or that of a hydroxyl's own search. Shallow forms may ionise in a larger cell. Nothing that this method gives for defects in this film has been checked against measurements. Against six measured amorphous oxides with Sn or Mg, HSE06's gaps were on average 31% too narrow, and HISS's and DD-PBE0's 12 and 15% off (root mean squares). What follows is of the same method in oxides of In, Ga and Zn alone. We found no measured thermodynamic level or formation energy of this defect in an amorphous film, so those and their trends with composition are unchecked. In crystalline ZnO, r²SCAN makes H on an O site a shallow donor, as is observed. Five of hydrogen's harmonic wavenumbers in crystalline ZnO and In₂O₃ were 5.3% from measured ones in r²SCAN (root mean square, with the stretches' anharmonicity taken out), which just misses our bar of 5%. This defect's two were 8% low and 5% high. HSE06's gap of amorphous InGaZnO₄ is 21% under measured ones, and DD-PBE0's and HISS's are 8 to 9% over."], "members": [{"member": "cell 1, site 129 (In3Sn)", "r²SCAN": -0.05, "HSE06": -0.18, "DD-PBE0": -0.48, "HISS": -0.64, "HSE06, relaxed": -0.2}, {"member": "cell 2, site 126 (In3)", "r²SCAN": 1.08, "HSE06": 0.98, "DD-PBE0": 0.69, "HISS": 0.61, "HSE06, relaxed": 0.94}, {"member": "cell 2, site 140 (In2SnZn)", "r²SCAN": 0.04, "HSE06": -0.13, "DD-PBE0": -0.43, "HISS": -0.63, "HSE06, relaxed": -0.16}, {"member": "cell 3, site 130 (In3Zn)", "r²SCAN": 0.72, "HSE06": 0.61, "DD-PBE0": 0.31, "HISS": 0.19, "HSE06, relaxed": 0.56}, {"member": "cell 3, site 74 (In2Sn)", "r²SCAN": 0.66, "HSE06": 0.57, "DD-PBE0": 0.26, "HISS": 0.06, "HSE06, relaxed": 0.47}, {"member": "cell 5, site 115 (InSn2)", "r²SCAN": -1.08, "HSE06": -1.04, "DD-PBE0": -1.35, "HISS": -1.42}, {"member": "cell 5, site 71 (InZn2)", "r²SCAN": 0.39, "HSE06": 0.27, "DD-PBE0": -0.02, "HISS": -0.13, "HSE06, relaxed": 0.2}, {"member": "cell 6, site 130 (Sn2Zn2)", "r²SCAN": 0.15, "HSE06": -0.05, "DD-PBE0": -0.34, "HISS": -0.63, "HSE06, relaxed": -0.06}, {"member": "cell 6, site 71 (In3Sn)", "r²SCAN": -0.11, "HSE06": -0.25, "DD-PBE0": -0.56, "HISS": -0.78, "HSE06, relaxed": -0.27}], "agreement": {"margin": 0.05, "all methods": {"on_each_member's_sign": {"agree": 5, "disagree": 2, "too_close_to_tell": 2}, "on_each_pair's_order": {"agree": 32, "disagree": 0, "too_close_to_tell": 4}}, "HSE06 against r²SCAN": {"on_each_member's_sign": {"agree": 6, "disagree": 0, "too_close_to_tell": 3}, "on_each_pair's_order": {"agree": 34, "disagree": 0, "too_close_to_tell": 2}, "mean_difference": -0.113, "mean_absolute_difference_as_percent_of_the_mean_size": 25.7, "mean_absolute_difference_in_changes_between_members_as_percent_of_their_mean_size": 10.1}, "DD-PBE0 against r²SCAN": {"on_each_member's_sign": {"agree": 5, "disagree": 1, "too_close_to_tell": 3}, "on_each_pair's_order": {"agree": 34, "disagree": 0, "too_close_to_tell": 2}, "mean_difference": -0.413, "mean_absolute_difference_as_percent_of_the_mean_size": 86.9, "mean_absolute_difference_in_changes_between_members_as_percent_of_their_mean_size": 9.6}, "HISS against r²SCAN": {"on_each_member's_sign": {"agree": 5, "disagree": 2, "too_close_to_tell": 2}, "on_each_pair's_order": {"agree": 33, "disagree": 0, "too_close_to_tell": 3}, "mean_difference": -0.574, "mean_absolute_difference_as_percent_of_the_mean_size": 120.8, "mean_absolute_difference_in_changes_between_members_as_percent_of_their_mean_size": 21.2}, "HSE06, relaxed against r²SCAN": {"on_each_member's_sign": {"agree": 5, "disagree": 1, "too_close_to_tell": 2}, "on_each_pair's_order": {"agree": 27, "disagree": 0, "too_close_to_tell": 1}, "mean_difference": -0.175, "mean_absolute_difference_as_percent_of_the_mean_size": 43.8, "mean_absolute_difference_in_changes_between_members_as_percent_of_their_mean_size": 6.0}}}, {"quantity": "the barrier of the lowest hop found at charge +1 (from H on metal to a hydroxyl), in eV", "methods_and_checks": ["Plane-wave PAW DFT, in periodic amorphous cells of 52 to 72 metal atoms that a learned potential quenched and r²SCAN relaxed. r²SCAN found the structures, and the hybrids are single points there. DD-PBE0 has 1/ε∞ of exact exchange, and HISS is a double range-separated hybrid. \"HSE06, relaxed\" is no single point, but has each structure converged again in HSE06. At each charge DFT relaxed starting structures about the site, and for a full shell that stayed there a learned potential proposed more. The lowest form at the site was taken, which needn't be the lowest in the cell. Where hops were searched, it then settled, step by step, into any lower minimum that it reaches with its electrons kept, either over less than 0.2 eV or, if that minimum is no hop away, by a way no higher than its lowest hop. Values are for the settled form unless they say otherwise. Only forms with the H on metal were searched, and a hydroxyl beside trapped electrons may lie lower, as one did by 1.1 eV in r²SCAN in a cell of amorphous SnO₂. Further electrons count as the defect's if a metal within 4.2 Å of the H has a good share of them, so their trap may be a new bond beside it. Some starts at −1 moved metals, an O or the H by 1 to 3 Å to make room for one, and how fast such a form arises is unknown. The learned potential followed up only the first round of those starts, and only where that gave a new or lower form. A hop moves an O or H by over 1.5 Å to another site, or changes what an H is bonded to. It keeps any trapped electrons at every minimum and saddle on its way, and in r²SCAN has a barrier back of at least 0.15 eV. Its barrier is r²SCAN's highest saddle over the start, with no zero-point energy or correction for images. Where it has several, those within 0.1 eV of that one were tested too, and some lower ones, as where its prefactor is large. Its rate adds the waiting time over any of them that lengthens the wait by a quarter or more in some method. An untested one may still be the slowest. A rate is along that one way, and counts no time in any minimum but the start. A hop's end may fall further. A single hop may be undone, so these aren't the activation energies of diffusion. A hop is a site's lowest of its sort in r²SCAN, even where the defect would sooner ionise. A site has no value where none of that sort was converged, and may have none where its search suggests a lower one, so those that have one needn't be typical. Nor has it one in a method in which the hop is shallow, with a filled level at its start or a counted saddle over the conduction edge or within 0.3 eV of it. A random sample of defects was repeated, across some tens of amorphous oxides of In or Sn with various other cations. Against the RPA at the same structures, 227 barriers differed by 14% of their mean in r²SCAN, 8% in HSE06, 7% in DD-PBE0 and 18% in HISS (root mean squares). On average r²SCAN's were 7% lower, and HISS's 7% higher. The following tests are of the same methods in amorphous In–Ga–Zn oxides, and not in this film. Converged again in cells eight times as large, in r²SCAN at the lower cutoff, 61 barriers moved by 0.10 eV (root mean square; 12% of their mean), and most where the defect rearranges the film widely. Nine more had saddles whose filled level lay over r²SCAN's conduction edge or within 0.3 eV of it, and at least four of those ionised. Even with their electrons kept at the defect, the nine fell by 25% on average (17% in HSE06 at those structures), and two by over 75%. Nothing that this method gives for defects in this film has been checked against measurements. Against six measured amorphous oxides with Sn or Mg, HSE06's gaps were on average 31% too narrow, and HISS's and DD-PBE0's 12 and 15% off (root mean squares). What follows is of the same method in oxides of In, Ga and Zn alone. We found no measured barrier or rate that is known to be this defect's, so these values are unchecked. Models of films' anneals and transistors' drift that were built on like calculations have missed their tests against measurements."], "members": [{"member": "cell 1, site 129 (In3Sn)", "r²SCAN": 1.28, "HSE06": 1.39, "DD-PBE0": 1.4, "HISS": 1.72, "HSE06, relaxed": 1.38}, {"member": "cell 2, site 126 (In3)", "r²SCAN": 0.78, "HSE06": 0.82, "DD-PBE0": 0.82, "HISS": 1.02, "HSE06, relaxed": 0.84}, {"member": "cell 2, site 140 (In2SnZn)", "r²SCAN": 0.7, "HSE06": 0.79, "DD-PBE0": 0.8, "HISS": 1.05, "HSE06, relaxed": 0.78}, {"member": "cell 3, site 74 (In2Sn)", "r²SCAN": 0.58, "HSE06": 0.75, "DD-PBE0": 0.75, "HISS": 1.09, "HSE06, relaxed": 0.77}, {"member": "cell 4, site 105 (In2Zn2)", "r²SCAN": 1.21, "HSE06": 1.28, "DD-PBE0": 1.29, "HISS": 1.51}, {"member": "cell 4, site 140 (In3Sn)", "r²SCAN": 0.31, "HSE06": 0.28, "DD-PBE0": 0.29, "HISS": 0.31, "HSE06, relaxed": 0.27}, {"member": "cell 5, site 71 (InZn2)", "r²SCAN": 1.15, "HSE06": 1.17, "DD-PBE0": 1.18, "HISS": 1.33, "HSE06, relaxed": 1.2}, {"member": "cell 6, site 130 (Sn2Zn2)", "r²SCAN": 0.81, "HSE06": 0.87, "DD-PBE0": 0.88, "HISS": 1.15, "HSE06, relaxed": 0.88}, {"member": "cell 6, site 71 (In3Sn)", "note": "In r²SCAN it would probably ionise first.", "r²SCAN": 1.45, "HSE06": 1.43, "DD-PBE0": 1.44, "HISS": 1.67, "HSE06, relaxed": 1.39}], "agreement": {"margin": 0.05, "all methods": {"on_each_member's_sign": {"agree": 9, "disagree": 0}, "on_each_pair's_order": {"agree": 31, "disagree": 1, "too_close_to_tell": 4}}, "HSE06 against r²SCAN": {"on_each_member's_sign": {"agree": 9, "disagree": 0}, "on_each_pair's_order": {"agree": 32, "disagree": 0, "too_close_to_tell": 4}, "mean_difference": 0.0567, "mean_absolute_difference_as_percent_of_the_mean_size": 7.4, "mean_absolute_difference_in_changes_between_members_as_percent_of_their_mean_size": 16.9}, "DD-PBE0 against r²SCAN": {"on_each_member's_sign": {"agree": 9, "disagree": 0}, "on_each_pair's_order": {"agree": 32, "disagree": 0, "too_close_to_tell": 4}, "mean_difference": 0.0644, "mean_absolute_difference_as_percent_of_the_mean_size": 7.7, "mean_absolute_difference_in_changes_between_members_as_percent_of_their_mean_size": 16.5}, "HISS against r²SCAN": {"on_each_member's_sign": {"agree": 9, "disagree": 0}, "on_each_pair's_order": {"agree": 31, "disagree": 1, "too_close_to_tell": 4}, "mean_difference": 0.287, "mean_absolute_difference_as_percent_of_the_mean_size": 31.2, "mean_absolute_difference_in_changes_between_members_as_percent_of_their_mean_size": 39.5}, "HSE06, relaxed against r²SCAN": {"on_each_member's_sign": {"agree": 8, "disagree": 0}, "on_each_pair's_order": {"agree": 25, "disagree": 0, "too_close_to_tell": 3}, "mean_difference": 0.0562, "mean_absolute_difference_as_percent_of_the_mean_size": 9.2, "mean_absolute_difference_in_changes_between_members_as_percent_of_their_mean_size": 19.8}}}, {"quantity": "the barrier of the lowest hop found at charge +1 (H moves among the metals), in eV", "methods_and_checks": ["Plane-wave PAW DFT, in periodic amorphous cells of 52 to 72 metal atoms that a learned potential quenched and r²SCAN relaxed. r²SCAN found the structures, and the hybrids are single points there. DD-PBE0 has 1/ε∞ of exact exchange, and HISS is a double range-separated hybrid. \"HSE06, relaxed\" is no single point, but has each structure converged again in HSE06. At each charge DFT relaxed starting structures about the site, and for a full shell that stayed there a learned potential proposed more. The lowest form at the site was taken, which needn't be the lowest in the cell. Where hops were searched, it then settled, step by step, into any lower minimum that it reaches with its electrons kept, either over less than 0.2 eV or, if that minimum is no hop away, by a way no higher than its lowest hop. Values are for the settled form unless they say otherwise. Only forms with the H on metal were searched, and a hydroxyl beside trapped electrons may lie lower, as one did by 1.1 eV in r²SCAN in a cell of amorphous SnO₂. Further electrons count as the defect's if a metal within 4.2 Å of the H has a good share of them, so their trap may be a new bond beside it. Some starts at −1 moved metals, an O or the H by 1 to 3 Å to make room for one, and how fast such a form arises is unknown. The learned potential followed up only the first round of those starts, and only where that gave a new or lower form. A hop moves an O or H by over 1.5 Å to another site, or changes what an H is bonded to. It keeps any trapped electrons at every minimum and saddle on its way, and in r²SCAN has a barrier back of at least 0.15 eV. Its barrier is r²SCAN's highest saddle over the start, with no zero-point energy or correction for images. Where it has several, those within 0.1 eV of that one were tested too, and some lower ones, as where its prefactor is large. Its rate adds the waiting time over any of them that lengthens the wait by a quarter or more in some method. An untested one may still be the slowest. A rate is along that one way, and counts no time in any minimum but the start. A hop's end may fall further. A single hop may be undone, so these aren't the activation energies of diffusion. A hop is a site's lowest of its sort in r²SCAN, even where the defect would sooner ionise. A site has no value where none of that sort was converged, and may have none where its search suggests a lower one, so those that have one needn't be typical. Nor has it one in a method in which the hop is shallow, with a filled level at its start or a counted saddle over the conduction edge or within 0.3 eV of it. A random sample of defects was repeated, across some tens of amorphous oxides of In or Sn with various other cations. Against the RPA at the same structures, 227 barriers differed by 14% of their mean in r²SCAN, 8% in HSE06, 7% in DD-PBE0 and 18% in HISS (root mean squares). On average r²SCAN's were 7% lower, and HISS's 7% higher. The following tests are of the same methods in amorphous In–Ga–Zn oxides, and not in this film. Converged again in cells eight times as large, in r²SCAN at the lower cutoff, 61 barriers moved by 0.10 eV (root mean square; 12% of their mean), and most where the defect rearranges the film widely. Nine more had saddles whose filled level lay over r²SCAN's conduction edge or within 0.3 eV of it, and at least four of those ionised. Even with their electrons kept at the defect, the nine fell by 25% on average (17% in HSE06 at those structures), and two by over 75%. Nothing that this method gives for defects in this film has been checked against measurements. Against six measured amorphous oxides with Sn or Mg, HSE06's gaps were on average 31% too narrow, and HISS's and DD-PBE0's 12 and 15% off (root mean squares). What follows is of the same method in oxides of In, Ga and Zn alone. We found no measured barrier or rate that is known to be this defect's, so these values are unchecked. Models of films' anneals and transistors' drift that were built on like calculations have missed their tests against measurements."], "members": [{"member": "cell 1, site 129 (In3Sn)", "r²SCAN": 2.33, "HSE06": 2.4, "DD-PBE0": 2.4, "HISS": 2.57, "HSE06, relaxed": 2.39}, {"member": "cell 2, site 126 (In3)", "r²SCAN": 0.48, "HSE06": 0.55, "DD-PBE0": 0.55, "HISS": 0.73, "HSE06, relaxed": 0.53}, {"member": "cell 2, site 140 (In2SnZn)", "r²SCAN": 0.71, "HSE06": 0.65, "DD-PBE0": 0.66, "HISS": 0.7, "HSE06, relaxed": 0.65}, {"member": "cell 3, site 130 (In3Zn)", "note": "In r²SCAN it would probably ionise first.", "r²SCAN": 1.75, "HSE06": 1.69, "DD-PBE0": 1.7, "HISS": 1.71, "HSE06, relaxed": 1.68}, {"member": "cell 3, site 74 (In2Sn)", "r²SCAN": 1.79, "HSE06": 1.83, "DD-PBE0": 1.83, "HISS": 1.98, "HSE06, relaxed": 1.84}, {"member": "cell 5, site 71 (InZn2)", "r²SCAN": 1.5, "HSE06": 1.56, "DD-PBE0": 1.56, "HISS": 1.71, "HSE06, relaxed": 1.61}], "agreement": {"margin": 0.05, "all methods": {"on_each_member's_sign": {"agree": 6, "disagree": 0}, "on_each_pair's_order": {"agree": 12, "disagree": 0, "too_close_to_tell": 3}}, "HSE06 against r²SCAN": {"on_each_member's_sign": {"agree": 6, "disagree": 0}, "on_each_pair's_order": {"agree": 14, "disagree": 0, "too_close_to_tell": 1}, "mean_difference": 0.02, "mean_absolute_difference_as_percent_of_the_mean_size": 4.2, "mean_absolute_difference_in_changes_between_members_as_percent_of_their_mean_size": 8.3}, "DD-PBE0 against r²SCAN": {"on_each_member's_sign": {"agree": 6, "disagree": 0}, "on_each_pair's_order": {"agree": 14, "disagree": 0, "too_close_to_tell": 1}, "mean_difference": 0.0233, "mean_absolute_difference_as_percent_of_the_mean_size": 4.0, "mean_absolute_difference_in_changes_between_members_as_percent_of_their_mean_size": 7.7}, "HISS against r²SCAN": {"on_each_member's_sign": {"agree": 6, "disagree": 0}, "on_each_pair's_order": {"agree": 12, "disagree": 0, "too_close_to_tell": 3}, "mean_difference": 0.14, "mean_absolute_difference_as_percent_of_the_mean_size": 11.0, "mean_absolute_difference_in_changes_between_members_as_percent_of_their_mean_size": 17.4}, "HSE06, relaxed against r²SCAN": {"on_each_member's_sign": {"agree": 6, "disagree": 0}, "on_each_pair's_order": {"agree": 14, "disagree": 0, "too_close_to_tell": 1}, "mean_difference": 0.0233, "mean_absolute_difference_as_percent_of_the_mean_size": 4.7, "mean_absolute_difference_in_changes_between_members_as_percent_of_their_mean_size": 9.9}}}]}